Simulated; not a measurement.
{"formula": "Na3Sc3MoO8", "space_group": "C2/m", "property": "refractive index and optical absorption", "method": {"name": "r²SCAN+U by independent particles, moved to HSE06's gap, without excitons, local fields, phonons or spin–orbit coupling", "program": "dft", "known_error": "We have no test on magnets, and in our tests on 54 other crystals with direct gaps over 1.2 eV, it missed the refractive index measured below the gap by 3% on average."}, "notes": ["In a magnet one shift for all transitions is crude, and those within an ion's own shell, which colour many such crystals, are missing.", "The onsets share the error of HSE06's gap. In our one test on a magnet of a 4d or 5d metal HSE06's gap was about 2 eV wider than the measured one, and in 44 magnetic insulators of 3d metals it missed by 0.7 eV on average.", "The remaining notes are on the crystal's structure and ground state.", "The gap in r²SCAN+U may be too narrow, but a U on Mo or W can also open a gap in a crystal that is really a metal.", "r²SCAN+U can choose the wrong magnetic order, or give one to a crystal that really has none.", "With a U, an order of the d orbitals can distort a crystal far more than it really does."], "caution": "Some of these results are doubtful; see the notes after them.", "structure": {"cell": {"a": 10.95, "b": 6.264, "c": 6.532, "beta": 123.62}, "sites": [["Na", "2a", 0, 0, 0], ["Na", "4e", 0.25, 0.25, 0], ["Sc", "2d", 0, 0.5, 0.5], ["Sc", "4f", 0.25, 0.25, 0.5], ["Mo", "2c", 0, 0, 0.5], ["O", "4i", 0.2308, 0, 0.6971], ["O", "4i", 0.2677, 0, 0.2987], ["O", "8j", 0.0152, 0.2389, 0.3053]], "relaxed_in": "r²SCAN+U (U = 2.7 eV on Mo)", "starting_structure": "a calculated one from the Alexandria database"}, "values": {"refractive_index_at_long_wavelengths": 1.96, "electronic_permittivity": 3.85, "refractive_index_at_589_nm": 2.02, "refractive_index_at_589_nm_by_polarisation": {"nearly perpendicular to the ab plane": 1.88, "at 7° from a": 2.07, "along b": 2.1}, "birefringence_at_long_wavelengths": 0.193, "birefringence_at_589_nm": 0.221, "abbe_number": null, "onset_of_direct_absorption_at_1_per_μm_eV": 3.47, "onset_above_band_gap_eV": 1.72, "onset_of_direct_absorption_at_10_per_μm_eV": 4.21, "direct_absorption_at_589_nm_per_μm": 0.061, "efficiency_of_an_ideal_solar_cell_0.5_μm_thick_by_direct_absorption_percent": 1.8}, "ground_state": {"method": "r²SCAN+U", "program": "dft", "energy_above_hull_meV_per_atom": 46, "magnetic_order": "antiferromagnetic"}, "notes_on_the_results": {"notes": ["Every transition is moved up by 0.20 eV, which makes the least direct gap 1.77 eV, as in HSE06. The band gap in HSE06 is 1.75 eV, and without phonons nothing is absorbed between the two.", "The transition across r²SCAN+U's least direct gap is forbidden or nearly so: its Kane energy 2|p|²/m is under 0.01 eV. No transition at that point up to 3.0 eV higher has a mean Kane energy of 1 eV.", "Direct absorption that is under 1 per μm, but can still matter in a thick piece, begins at the least direct gap of 1.77 eV.", "The polarisations' onsets lie close together: their spread, from where one reaches 1 per μm to where all do, is 0.07 eV.", "Up to 9 eV, the mean ε₂, smoothed by 0.1 eV, has peaks of 1.1 at 4.3 eV, 3.7 at 5.9 eV and 5.2 at 7.6 eV.", "Light of 589 nm lies above the direct gap, so the index there is the real part of a complex one, which we haven't tested and which can change fast with the wavelength. The mean index rises by 0.0448 from 656 to 486 nm, for an Abbe number of 22.8, which doesn't count, since the crystal absorbs at or near those wavelengths.", "Sunlight (AM1.5G) offers 21.0 mA/cm² above the band gap of 1.75 eV, of which a film 500 nm thick on a mirror, with no reflection at its front, absorbs 1.5. With only the radiative loss of a perfect absorber with that gap, a film's efficiency would be 1.8%.", "HSE06 can hold up moments and open a false gap in a compound of a 4d or 5d metal that is really a metal, as many ruthenates and molybdates are.", "The remaining notes are on the crystal's structure and ground state.", "The crystal's structure is within 0.1 Å of space group R-3m.", "The crystal's relaxation began in space group R-3m with 15 atoms in the primitive cell, and didn't keep that symmetry."]}, "run_times": {"this_property": ["HSE06 single point with band energies, 2 runs (30 atoms, 24 k-points, bands at 5 k-points, spin-polarised): 2.8 to 2.9 min each on 16 vCPUs (Intel Xeon).", "PBEsol+U single point, 2 runs (30 atoms, 8 k-points, spin-polarised): 15 s each on 4 vCPUs (Intel Xeon).", "PBEsol+U search for the lowest filling of the orbitals (30 atoms, 8 k-points, spin-polarised, light settings): 1.8 min on 4 vCPUs (Intel Xeon).", "r²SCAN+U single point with independent-particle optics (30 atoms, 100 k-points, 50-point k-mesh for the optics, 246 bands, k·p interpolation between the k-points, spin-polarised): 3.0 min on 16 vCPUs (Intel Xeon).", "r²SCAN+U single point with independent-particle optics (30 atoms, 100 k-points, 1 k-point for the optics, 82 empty bands, spin-polarised): 55 s on 16 vCPUs (Intel Xeon).", "Together these used 2.7 vCPU-hours."]}}